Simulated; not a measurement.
{"formula": "Rb3BiO3", "space_group": "P2_13", "property": "orbital make-up of the electronic states", "method": {"name": "r²SCAN, with Löwdin's projections of the states", "program": "our DFT code", "known_error": "In our tests on 61 crystals, our DFT code and VASP agreed within 0.05 eV on a centre and 1 point on a share nine times in ten, but another choice of orbitals often changes a share by 10 to 60% of itself, and typically moves a centre by 0.1 eV, or by 0.3 for an early metal's d and 0.7 for a metal's p."}, "notes": ["Our DFT code projects the states on free atoms' orbitals, made orthogonal by Löwdin's method, and our own script averages over energy, so counts and shares are approximate.", "A shell's centre is the mean energy of the middle 80% of its filled states, over all its element's atoms, and its marks are the means around their 10% and 90% points. Its count includes its share of the bonds, so a formally empty shell has one too.", "What a shell has below the lowest energy that is counted, as in the 2s bands of N, O and F, is left out, so its count can be short.", "Energies are from the valence-band top, and states are counted down to −12 eV, or −17 for Rb 4p and Bi 6s. A shell may have gaps between its marks, so its centre is a mean and needn't be a level. Weight in a distant band can pull a mark far out, and the centre too.", "The shares of the highest filled and the lowest empty state are means over any states that are degenerate with them. Those within 0.3 eV can differ, since a flatter band nearby can outweigh that state.", "These states are calculated without spin–orbit coupling, which would split Bi 6p and Rb 4p."], "caution": "Some of these results are doubtful; see the notes after them.", "values": {"filled_shells": {"Rb 4p": {"electrons_per_atom": 6.0, "centre_eV": -9.92, "lower_mark_eV": -10.5, "upper_mark_eV": -9.5}, "Bi 6s": {"electrons_per_atom": 1.4, "centre_eV": -8.11, "lower_mark_eV": -8.5, "upper_mark_eV": -3.8}, "Bi 6p": {"electrons_per_atom": 1.8, "centre_eV": -2.28, "lower_mark_eV": -3.7, "upper_mark_eV": -1.1}, "O 2p": {"electrons_per_atom": 5.2, "centre_eV": -1.02, "lower_mark_eV": -2.9, "upper_mark_eV": -0.2}}, "shares_within_0.3_eV_of_the_valence_band_top_percent": {"O 2p": 80, "Bi 6p": 7, "Bi 6s": 6, "the rest": 7}, "shares_within_0.3_eV_of_the_conduction_band_bottom_percent": {"Bi 6p": 32, "O 2p": 17, "Bi 6s": 1, "the rest": 50}, "shares_of_the_highest_filled_state_percent": {"O 2p": 78, "Bi 6p": 8, "Bi 6s": 6, "the rest": 8}, "shares_of_the_lowest_empty_state_percent": {"Bi 6p": 28, "O 2p": 16, "Bi 6s": 1, "the rest": 54}}, "structure": {"cell": {"a": 8.784}, "sites": [["Rb", "4a", 0.0238, 0.0238, 0.0238], ["Rb", "4a", 0.2856, 0.2856, 0.2856], ["Rb", "4a", 0.7906, 0.7906, 0.7906], ["Bi", "4a", 0.5161, 0.5161, 0.5161], ["O", "12b", 0.0042, 0.214, 0.4405]], "relaxed_in": "r²SCAN", "starting_structure": "a calculated one from the Materials Project"}, "ground_state": {"method": "r²SCAN", "program": "our DFT code", "energy_above_hull_meV_per_atom": 0, "magnetic_order": "none"}, "notes_on_the_results": {"notes": ["The highest energy at which Rb 4p holds most of the states is −9.46 eV, and the next band begins 1.15 eV above that.", "The rest of the states lies in shells that aren't named, such as most elements' outer s, or in no orbital, as between the atoms. At the conduction-band bottom it is so large that the named shells are a poor description. Most metals' empty p shells aren't projected on, so their neighbours' counts and shares take in part of that weight.", "The remaining notes are on the crystal's structure and ground state.", "Learned potentials relaxed some other structures of this formula and put them higher, and DFT didn't calculate them, so one may still be lower.", "Without spin–orbit coupling, a wide gap in r²SCAN of an oxide of Bi is typically within about 10% of the measured edge of absorption."]}, "run_times": {"this_property": ["Our DFT code, r²SCAN single point with density of states (28 atoms, 3×3×3 k-mesh, 7×7×7 k-mesh for the density of states): 83 s on 16 vCPUs (AMD EPYC)."]}}